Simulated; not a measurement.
{"formula": "MgFeGaO4", "space_group": "Imma", "property": "electronic permittivity and Born charges", "method": {"name": "HSE06 perturbation theory, with the ions held, on the structure from r²SCAN+U (U = 2.5 eV on Fe), in its magnetic order", "program": "dft", "known_error": "In our tests of HSE06 on 15 magnetic insulators, beside four in which it gave no value or didn't finish, the electronic permittivity was typically 6% from the measured one, and no crystal's mean error was much over 10%, except in two compounds of Eu, whose values were 20 and 51% too high."}, "notes": ["The indices and the reflectance, at normal incidence, hold well below the gap and above the vibrations, and the polarisability is by Clausius and Mossotti's relation. A single permittivity is a mean over directions, and the single index and the reflectance follow from the mean electronic permittivity. The principal indices are listed lowest first, and the birefringence is their spread.", "Tensors have x along a and y in the plane of a and b, and a Born tensor is that of the atom at its site's listed position, with a row for each direction of the field. An element's sites are numbered in the structure's order.", "The structure's stability wasn't tested in HSE06.", "The remaining notes are on the crystal's structure and ground state.", "In our tests on oxides, the gap in r²SCAN with a U missed measured ones by 0.5 eV on average, and was about as often too wide as too narrow.", "r²SCAN+U can choose the wrong magnetic order, or give one to a crystal that really has none."], "values": {"electronic_permittivity": 3.79, "refractive_index": 1.95, "principal_refractive_indices": [1.904, 1.947, 1.992], "birefringence": 0.088, "reflectance_below_the_gap": 0.103, "electronic_polarisability_Å3_per_formula_unit": 8.55, "electronic_permittivity_tensor": [[3.97, 0, 0], [0, 3.63, 0], [0, 0, 3.79]], "born_charges_e": [{"site": "Mg", "mean": 2.2, "tensor": [[2.11, 0, 0], [0, 2.3, 0], [0, 0, 2.2]]}, {"site": "Fe", "mean": 3.29, "tensor": [[4.18, 0, 0.81], [0, 2.45, 0], [0.71, 0, 3.25]]}, {"site": "Ga", "mean": 3.06, "tensor": [[2.63, 0, 0], [0, 3.44, 0.9], [0, 0.97, 3.1]]}, {"site": "O1", "mean": -2.17, "tensor": [[-2.44, 0, 0], [0, -2.08, -0.09], [0, -0.13, -1.99]]}, {"site": "O2", "mean": -2.11, "tensor": [[-2.02, 0, -0.08], [0, -2.01, 0], [-0.04, 0, -2.29]]}]}, "structure": {"cell": {"a": 5.948, "b": 5.929, "c": 8.426}, "sites": [["Mg", "4e", 0, 0.25, 0.6259], ["Fe", "4c", 0.25, 0.25, 0.25], ["Ga", "4a", 0, 0, 0], ["O", "8h", 0, 0.0182, 0.2367], ["O", "8i", 0.226, 0.25, 0.0084]], "relaxed_in": "r²SCAN+U (U = 2.5 eV on Fe)", "starting_structure": "a calculated one, made by putting other elements into a structure from the Materials Project or the Crystallography Open Database and relaxing it with the learned potential PET-OMat"}, "ground_state": {"method": "r²SCAN+U", "program": "dft", "energy_above_hull_meV_per_atom": 38, "magnetic_order": "antiferromagnetic"}, "run_times": {"this_property": ["HSE06 single point (28 atoms, 3×3×3 k-mesh, spin-polarised): 45 s on 16 vCPUs (AMD EPYC).", "HSE06 DFPT permittivity and Born charges with their ground state (28 atoms, 3×3×3 k-mesh, further k-points of its own for the field's response, spin-polarised): 5.8 min on 32 vCPUs (AMD EPYC).", "Together these used 3.3 vCPU-hours."]}}